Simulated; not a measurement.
{"material": "amorphous SiO₂/largely crystalline HfO₂ with an oxide layer of 75% Lu and 25% W", "family": "dipole layers between amorphous silica and largely crystalline hafnia", "design": {"dopant": "W", "codopant": "Lu", "share": 75}, "added_cations_1e14_per_cm2": {"Lu": 5.44, "W": 1.81}, "method": "Learned potentials made this structure. NEP89 quenched the two films, and PET-MAD relaxed them, and then, with every mass set to 25 u, melted the middle of the stack at 5000 K, held it at 3200 K for 4.5 ps, cooled it to 1400 K in 9 ps and then to 100 K, and relaxed it. r²SCAN at 500 eV (PAW, Γ point, dipole correction) then relaxed it for up to 12 steps, towards 0.12 eV/Å. Atoms tagged 0 stayed where the potentials put them, and those tagged 2 moved as one body. The undoped stacks' and crystalline oxides' values were calculated beforehand in the DFT code, with the same PAW files. A threshold shift is the vacuum step of a blank, which is the same stack with a layer of HfO₂, less this stack's.", "check_against_measurements": "This method missed its check: for six elements, differences between mean shifts were 0.32 V off, where 0.25 was allowed and predicting no change gives 0.44. That supports a large change's direction, and not its size. The other quantities are unchecked. No measured shift was compared for Lu. No measured shift was compared for W.", "limits": "There is no silicon channel, gate metal or fixed charge, and the layer was put at the interface by hand. The potentials have no explicit long-range electrostatics. PET-MAD's energies favour large dipoles more than r²SCAN's do, so it probably exaggerates differences between layers. The slab's free faces can set its gap. The melt's height is fixed by an assumed volume for each oxide, which the added thickness mostly repeats.", "note": "This is one small glass. Its step scatters from glass to glass by 0.6 to 1.2 V, depending on the layer, so only the mean of many is a prediction. A state's shares are as the DFT code divides it among the atoms, and another division would give other shares.", "zero_of_the_shifts": "The blank only adds HfO₂ to HfO₂, which should shift nothing, yet its vacuum step lies 0.26 ± 0.05 V from that of the stack with no layer, for an unknown cause. So the zero of these shifts is unsure by about that much, and those from the blank were mostly more negative than the measured ones. This layer's mean shift is negative from the blank and positive from the stack with no layer, so the calculation doesn't show which way it moves a threshold.", "threshold_shift_of_all_cells_V": {"mean": -0.104, "standard_error": 0.07, "cells": 127, "mean_from_the_stack_with_no_layer": 0.164}, "r2SCAN": {"vacuum_step_hafnia_less_silica_eV": -2.837, "slab_gap_eV": 1.752, "highest_filled_state_shares": {"Si": 0.04, "O": 0.92, "Hf": 0.0, "Lu": 0.03, "W": 0.0}, "lowest_empty_state_shares": {"Si": 0.0, "O": 0.38, "Hf": 0.06, "Lu": 0.0, "W": 0.55}, "threshold_shift_V": 1.294, "largest_force_left_eV_per_angstrom": 0.069, "dopants": {"Lu": {"effective_coordination_number": 5.06, "oxygen_bond_angstrom": 2.198, "share_of_its_oxygens_on_Si": 0.67, "share_of_its_oxygens_on_Hf": 0.33}, "W": {"effective_coordination_number": 4.87, "oxygen_bond_angstrom": 1.856, "share_of_its_oxygens_on_Si": 0.1, "share_of_its_oxygens_on_Hf": 0.7}}, "Si_O_Si_bridges": 38, "oxygens_on_one_Si": 20, "O_O_bonds": 0}, "structure_from_the_learned_potentials": {"cell_angstrom": [10.5, 10.5, 29.0], "elements": "Si O Si Si Si O O O O Si O O Si O O O O O Si O O Si O O Si Si O Si O Si O O O O Si O O Si O Si O O O Si Si O Si Si Si O Si O O O Si O O O O O O O O Si O O O O O Si O O Hf O Hf O O O O O O Hf O O O Hf Hf O Hf O O Hf Hf Hf O O Hf O Hf O O Hf Hf Hf O Hf O O O Hf O O Hf Hf Hf O O O O O O Hf O O Hf O O O O O O O O O O Hf O O Hf Hf O O O O O Lu O Lu Lu O O O W O Lu O W O Lu O O O O O O O Lu", "tags": "00001001110001000001110011011001110110111000011011000011100110111100100022121212221221212222211121112112212222112212212112211122222111111211111111111111111111111111111", "positions_angstrom": [[8.664, 9.329, 6.153], [10.185, 8.838, 6.092], [7.684, 6.596, 6.006], [7.259, 2.282, 8.432], [6.044, 9.284, 11.437], [2.057, 10.131, 6.074], [5.978, 1.662, 7.638], [7.588, 8.526, 16.148], [3.075, 10.179, 12.212], [2.862, 2.402, 8.975], [9.453, 3.037, 5.159], [3.985, 9.291, 7.549], [4.941, 5.082, 6.179], [9.734, 9.985, 9.885], [10.035, 4.465, 7.408], [1.264, 8.725, 8.138], [8.048, 9.364, 7.673], [1.68, 3.224, 8.205], [7.469, 8.053, 8.473], [2.549, 2.014, 10.558], [3.545, 7.506, 9.591], [2.044, 0.655, 11.423], [6.226, 5.941, 5.663], [8.746, 0.332, 5.543], [5.342, 4.423, 9.12], [7.359, 7.004, 15.476], [8.416, 2.32, 7.317], [8.55, 0.379, 10.609], [4.18, 3.279, 9.228], [5.539, 1.998, 6.092], [4.389, 0.881, 5.822], [1.108, 7.148, 14.309], [0.699, 7.704, 10.428], [7.7, 1.239, 9.547], [3.386, 0.126, 6.864], [9.35, 3.139, 13.755], [0.473, 5.06, 9.802], [2.026, 5.938, 6.027], [7.568, 9.818, 11.307], [4.173, 0.216, 13.267], [6.804, 3.724, 8.97], [6.88, 1.986, 5.17], [7.811, 8.13, 5.405], [4.512, 8.522, 8.85], [0.859, 4.606, 8.322], [8.942, 1.537, 11.708], [8.354, 2.881, 12.505], [1.22, 8.806, 6.516], [0.734, 6.171, 10.982], [5.363, 5.286, 10.462], [9.922, 4.499, 5.779], [8.8, 5.603, 5.384], [1.813, 5.718, 7.628], [5.887, 7.891, 8.332], [0.796, 8.331, 15.308], [6.494, 4.275, 15.164], [5.571, 10.205, 12.697], [4.932, 5.23, 7.783], [3.539, 5.602, 5.561], [1.631, 10.184, 10.235], [7.394, 0.507, 17.462], [0.9, 5.006, 5.263], [5.118, 9.524, 10.099], [0.623, 9.099, 9.618], [7.941, 7.62, 9.956], [5.914, 7.72, 11.922], [4.967, 3.49, 5.868], [1.839, 7.519, 5.774], [10.008, 6.077, 12.014], [8.409, 1.913, 5.746], [7.998, 6.759, 7.621], [3.024, 1.074, 8.107], [6.157, 5.317, 22.315], [7.269, 3.568, 22.024], [4.099, 0.127, 19.757], [9.99, 0.065, 21.827], [5.955, 5.233, 20.185], [7.599, 1.818, 23.838], [0.026, 4.967, 16.132], [4.79, 1.815, 23.79], [9.989, 3.56, 21.823], [3.493, 0.065, 23.414], [6.858, 2.399, 13.17], [2.021, 0.064, 22.022], [7.27, 0.07, 22.025], [3.916, 0.694, 16.441], [0.905, 1.814, 22.304], [0.439, 3.512, 18.41], [0.907, 8.815, 22.306], [2.348, 8.816, 23.836], [2.348, 1.817, 23.83], [8.745, 3.565, 23.412], [0.907, 5.314, 22.305], [4.343, 3.598, 19.835], [2.756, 0.121, 18.151], [8.53, 9.052, 18.821], [6.158, 8.819, 22.313], [5.802, 9.224, 19.9], [6.712, 8.9, 18.104], [1.002, 6.727, 18.672], [4.741, 0.068, 21.83], [4.402, 6.946, 19.648], [7.018, 5.149, 18.387], [8.744, 0.067, 23.413], [7.601, 5.316, 23.841], [9.768, 10.262, 19.815], [10.042, 1.816, 23.783], [4.791, 5.316, 23.789], [2.019, 7.065, 22.023], [6.154, 1.818, 22.314], [8.848, 5.212, 19.24], [0.375, 1.594, 20.019], [3.493, 7.064, 23.415], [3.491, 3.565, 23.414], [1.752, 8.5, 18.437], [9.988, 7.064, 21.823], [4.791, 8.814, 23.786], [5.653, 3.537, 18.217], [2.348, 5.315, 23.835], [6.081, 6.997, 18.394], [3.25, 1.977, 19.952], [8.747, 7.065, 23.414], [7.601, 8.821, 23.84], [3.944, 10.014, 14.739], [9.527, 3.229, 19.658], [3.27, 8.681, 19.849], [4.74, 7.065, 21.83], [10.043, 5.313, 23.78], [4.74, 3.565, 21.831], [2.02, 3.567, 22.018], [10.043, 8.81, 23.782], [5.001, 9.374, 16.981], [0.3, 10.179, 18.052], [3.543, 7.224, 17.751], [3.353, 5.279, 19.758], [4.106, 7.966, 16.021], [5.101, 1.056, 18.153], [7.269, 7.068, 22.03], [1.082, 1.632, 17.799], [10.039, 6.031, 17.567], [8.336, 1.456, 19.689], [0.705, 8.965, 20.223], [10.265, 7.871, 16.563], [10.114, 1.529, 16.484], [5.698, 6.965, 15.38], [4.111, 6.632, 11.332], [1.416, 3.844, 13.954], [10.35, 5.355, 14.096], [7.839, 6.348, 11.674], [2.175, 5.646, 11.625], [8.16, 6.606, 14.13], [2.262, 1.789, 16.164], [6.826, 1.867, 18.533], [7.936, 6.078, 16.793], [9.289, 9.949, 16.498], [4.04, 1.837, 13.299], [5.58, 3.187, 14.21], [5.12, 2.087, 15.635], [2.676, 3.479, 12.451], [5.948, 1.914, 20.219], [4.5, 4.363, 13.305], [1.262, 1.465, 12.563], [2.145, 8.684, 16.224], [0.127, 9.749, 14.853], [7.991, 4.226, 11.727], [8.012, 3.22, 18.049], [0.505, 2.0, 14.518]]}, "structure_after_r2SCAN": {"cell_angstrom": [10.5, 10.5, 29.0], "elements": "Si O Si Si Si O O O O Si O O Si O O O O O Si O O Si O O Si Si O Si O Si O O O O Si O O Si O Si O O O Si Si O Si Si Si O Si O O O Si O O O O O O O O Si O O O O O Si O O Hf O Hf O O O O O O Hf O O O Hf Hf O Hf O O Hf Hf Hf O O Hf O Hf O O Hf Hf Hf O Hf O O O Hf O O Hf Hf Hf O O O O O O Hf O O Hf O O O O O O O O O O Hf O O Hf Hf O O O O O Lu O Lu Lu O O O W O Lu O W O Lu O O O O O O O Lu", "tags": "00001001110001000001110011011001110110111000011011000011100110111100100022121212221221212222211121112112212222112212212112211122222111111211111111111111111111111111111", "positions_angstrom": [[8.664, 9.329, 6.153], [10.185, 8.838, 6.092], [7.684, 6.596, 6.006], [7.259, 2.282, 8.432], [5.965, 9.347, 11.408], [2.057, 10.131, 6.074], [5.978, 1.662, 7.638], [7.228, 8.802, 15.929], [2.965, 10.242, 12.141], [2.888, 2.424, 8.939], [9.453, 3.037, 5.159], [3.985, 9.291, 7.549], [4.941, 5.082, 6.179], [9.687, 10.006, 9.928], [10.035, 4.465, 7.408], [1.264, 8.725, 8.138], [8.048, 9.364, 7.673], [1.68, 3.224, 8.205], [7.469, 8.053, 8.473], [2.526, 2.055, 10.511], [3.549, 7.514, 9.612], [1.957, 0.715, 11.326], [6.226, 5.941, 5.663], [8.746, 0.332, 5.543], [5.369, 4.441, 9.111], [7.02, 7.275, 15.257], [8.416, 2.32, 7.317], [8.5, 0.394, 10.642], [4.19, 3.311, 9.251], [5.539, 1.998, 6.092], [4.389, 0.881, 5.822], [0.868, 7.407, 14.161], [0.651, 7.74, 10.41], [7.678, 1.259, 9.57], [3.386, 0.126, 6.864], [9.188, 3.306, 13.69], [0.45, 5.057, 9.799], [2.026, 5.938, 6.027], [7.503, 9.846, 11.34], [4.064, 0.326, 13.155], [6.82, 3.737, 8.94], [6.88, 1.986, 5.17], [7.811, 8.13, 5.405], [4.512, 8.522, 8.85], [0.859, 4.606, 8.322], [8.84, 1.57, 11.767], [8.208, 2.955, 12.449], [1.22, 8.806, 6.516], [0.64, 6.212, 10.941], [5.435, 5.348, 10.432], [9.922, 4.499, 5.779], [8.8, 5.603, 5.384], [1.813, 5.718, 7.628], [5.887, 7.891, 8.332], [0.504, 8.626, 15.1], [6.298, 4.472, 15.012], [5.471, 10.278, 12.661], [4.932, 5.23, 7.783], [3.539, 5.602, 5.561], [1.577, 10.244, 10.14], [7.048, 0.782, 17.225], [0.9, 5.006, 5.263], [5.088, 9.59, 10.053], [0.572, 9.125, 9.587], [7.94, 7.679, 9.957], [5.799, 7.789, 11.883], [4.967, 3.49, 5.868], [1.839, 7.519, 5.774], [9.881, 6.109, 11.935], [8.409, 1.913, 5.746], [7.998, 6.759, 7.621], [3.024, 1.074, 8.107], [5.8, 5.609, 22.102], [6.912, 3.859, 21.812], [3.776, 0.385, 19.564], [9.633, 0.357, 21.614], [5.607, 5.514, 19.973], [7.243, 2.11, 23.626], [-0.227, 5.309, 16.049], [4.434, 2.107, 23.578], [9.632, 3.852, 21.61], [3.136, 0.356, 23.201], [6.721, 2.476, 13.142], [1.664, 0.356, 21.809], [6.914, 0.361, 21.812], [3.631, 0.926, 16.272], [0.548, 2.106, 22.091], [0.158, 3.76, 18.239], [0.55, 9.106, 22.094], [1.992, 9.107, 23.624], [1.991, 2.109, 23.617], [8.388, 3.856, 23.199], [0.55, 5.605, 22.092], [4.007, 3.87, 19.613], [2.427, 0.389, 17.988], [8.226, 9.315, 18.562], [5.801, 9.111, 22.1], [5.499, 9.489, 19.729], [6.383, 9.141, 17.905], [0.618, 7.064, 18.515], [4.384, 0.359, 21.618], [4.052, 7.203, 19.44], [6.684, 5.419, 18.166], [8.387, 0.359, 23.201], [7.245, 5.608, 23.628], [9.437, 10.539, 19.6], [9.686, 2.107, 23.57], [4.434, 5.608, 23.577], [1.662, 7.356, 21.81], [5.798, 2.11, 22.101], [8.508, 5.497, 19.025], [0.027, 1.858, 19.83], [3.137, 7.356, 23.202], [3.134, 3.856, 23.201], [1.432, 8.796, 18.255], [9.631, 7.355, 21.61], [4.434, 9.106, 23.574], [5.316, 3.811, 17.99], [1.991, 5.606, 23.623], [5.719, 7.261, 18.185], [2.916, 2.252, 19.75], [8.39, 7.357, 23.202], [7.244, 9.113, 23.628], [3.752, 10.176, 14.635], [9.204, 3.518, 19.412], [2.947, 8.952, 19.675], [4.383, 7.357, 21.617], [9.686, 5.605, 23.567], [4.383, 3.857, 21.618], [1.663, 3.858, 21.806], [9.686, 9.102, 23.57], [4.628, 9.596, 16.903], [-0.026, 10.443, 17.856], [3.161, 7.476, 17.58], [3.003, 5.54, 19.58], [3.764, 8.211, 15.852], [4.769, 1.32, 17.982], [6.912, 7.36, 21.817], [0.784, 1.882, 17.622], [9.666, 6.417, 17.379], [8.0, 1.724, 19.454], [0.371, 9.262, 20.035], [9.925, 8.198, 16.317], [9.806, 1.78, 16.324], [5.356, 7.213, 15.191], [4.078, 6.585, 11.338], [1.266, 3.901, 13.882], [10.281, 5.434, 13.981], [7.684, 6.397, 11.621], [2.062, 5.712, 11.64], [7.843, 6.834, 13.95], [1.969, 1.982, 15.98], [6.502, 2.138, 18.306], [7.587, 6.383, 16.6], [8.941, 10.226, 16.282], [3.939, 1.943, 13.166], [5.413, 3.34, 14.079], [4.884, 2.308, 15.526], [2.506, 3.546, 12.339], [5.631, 2.212, 20.007], [4.348, 4.487, 13.112], [1.14, 1.541, 12.429], [1.826, 9.0, 16.052], [-0.145, 10.061, 14.641], [7.843, 4.252, 11.625], [7.686, 3.505, 17.834], [0.284, 2.026, 14.343]]}, "run_times": ["melt and quench of 2 cells with the learned potential PET-MAD, 64 runs (167 atoms): 3,317 to 6,830 s each on 4 vCPUs (AMD EPYC).", "r²SCAN relaxation, 128 runs (167 atoms): 148 to 882 s each on 16 vCPUs (AMD EPYC, Intel Xeon).", "HSE06 single point, 4 runs (167 atoms): 535 to 853 s each on 16 vCPUs (AMD EPYC, Intel Xeon)."]}